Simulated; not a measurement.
{"formula": "Sr2InTaO6", "space_group": "P2_1/c", "property": "point defect", "of": {"defect": "Ta vacancy"}, "method": {"name": "r²SCAN supercell at one k-point, searched from several starting structures in PBEsol, corrected for its size, and set against HSE06's band edges", "program": "VASP 6.6.1, with our DFT code for the band edges and the permittivity, our DFT code for the search for higher spins, and pydefect 0.10.1 for the correction", "known_error": "This sort of defect wasn't checked systematically, but donors' levels deeper than 0.1 eV were 0.4 eV from measured ones on average, and anion vacancies' 0.6 eV, and localised holes were up to 0.8 eV too deep; formation energies were 0.5 eV off for Schottky and Frenkel pairs, nearly all in halides, and a like calculation of neutral oxygen vacancies was 0.8 eV off."}, "notes": ["Charges from +3 to −5 were calculated, in a supercell of 80 atoms whose images lie 11.5 Å apart. There, at one mean-value k-point, away from Γ, VASP relaxed 83 defect structures with PBEsol, and then, with r²SCAN, the best at each charge that the defect held. A relaxation stops, often at its first step in the second functional, once it is predicted to gain under 4 meV more in the first or 8 meV in the second, and that gain is counted. One that runs out of steps may have up to 50 meV left. The size correction (after Kumagai and Oba) uses a static permittivity of 20 to 23 by axis.", "The remaining notes are on the crystal's structure and ground state.", "In a wide-gap oxide of Ti, V, Nb, Ta, Mo or W, the gap in r²SCAN is typically 0 to 15% below the measured edge of absorption, by our tests."], "caution": "Some of these results are doubtful; see the notes after them.", "values": {"host_band_gap_eV": 5.84, "stable_charges": null, "transition_levels": [{"charges": "+3/+2", "above_valence_band_eV": 1.09, "below_conduction_band_eV": 4.75}, {"charges": "+2/+1", "above_valence_band_eV": null, "below_conduction_band_eV": null}, {"charges": "+1/-1", "above_valence_band_eV": null, "below_conduction_band_eV": null}, {"charges": "-1/-4", "above_valence_band_eV": null, "below_conduction_band_eV": null}, {"charges": "-4/-5", "above_valence_band_eV": null, "below_conduction_band_eV": null}], "formation_energy_with_fermi_level_at_valence_band_top_eV": {"+3": 2.61, "+2": 3.7, "+1": null, "0": 7.25, "-1": 9.0, "-2": 11.46, "-3": null, "-4": null, "-5": null}, "formation_energy_with_fermi_level_in_mid_gap_eV": null, "growth_for_these_energies": {"favours_the_defect": "most", "chemical_potentials_from_elements_at_0_K_eV": {"Ta": -10.24}, "in_equilibrium_with": ["O₂ gas at 1000 K and 1 bar", "solid SrIn₂O₄ from the Materials Project", "solid SrO from the Materials Project"]}, "opposite_growth": {"chemical_potentials_from_elements_at_0_K_eV": {"Ta": -3.64}, "in_equilibrium_with": ["elemental In", "solid Sr₅Ta₄O₁₅ from the Materials Project"], "adds_to_formation_energy_eV": 6.6}, "unpaired_electrons": {"+3": 2, "+2": 1, "+1": 0, "-1": 0, "-4": null, "-5": null}}, "structure": {"cell": {"a": 5.735, "b": 5.766, "c": 9.933, "beta": 125.19}, "sites": [["Sr", "4e", 0.2555, 0.0292, 0.7496], ["In", "2a", 0, 0, 0], ["Ta", "2d", 0.5, 0, 0.5], ["O", "4e", 0.1913, 0.0158, 0.2606], ["O", "4e", 0.2623, 0.7064, 0.0352], ["O", "4e", 0.3327, 0.2264, 0.0375]], "relaxed_in": "r²SCAN", "starting_structure": "a measured one from the Crystallography Open Database"}, "ground_state": {"method": "r²SCAN", "program": "our DFT code", "energy_above_hull_meV_per_atom": 0, "magnetic_order": "none"}, "notes_on_the_results": {"notes": ["Aligned by the mean electrostatic potential, HSE06's valence-band top lies 0.76 eV below r²SCAN's, and its conduction-band bottom 0.31 eV above r²SCAN's, whose gap is 4.78 eV with the supercell's settings. These values leave out spin–orbit coupling, which narrows the ground state's gap by 0.03 eV. Unless it is said below, a deep level stays put while those edges move, so its depth changes by that edge's shift.", "At the level (−4/−5) the hole is localised on a single O (one with 1 In and 4 Sr neighbours). Its energy is taken from the orbital that it empties, in the distorted cell with that orbital filled, since r²SCAN would spread it out, and moves with the valence-band top from r²SCAN to HSE06.", "At a charge of −5, its 6 nearest O (at first 1.99 Å away) move about 0.2 Å outwards. At a charge of −1, one O atom nearby moves 1.6 Å, and then has 2 O at 1.48 Å. At a charge of +2, with one unpaired electron and 77% of the atoms' spin on three O, one O atom nearby moves 1.7 Å, and then has 1 O at 1.40 Å, while one other O atom moves 1.7 Å, and 5 atoms have between them formed 3 O–O bonds of 1.40 to 1.46 Å. At a charge of +3, with two unpaired electrons and 85% of the atoms' spin on five O, one O atom nearby moves 1.6 Å, and then has 2 O at 1.38 Å, while 2 other O atoms move 1.0 to 1.4 Å, and 5 atoms have between them formed 3 O–O bonds of 1.36 to 1.39 Å. At a charge of −4 the defect has the localised hole. 74% of its orbital is on one O. The O's bond to In, of 2.02 Å, lengthens by 0.09 Å, and its 4 bonds to Sr, of 2.41 to 2.83 Å, lengthen by between 0.00 and 0.42 Å. The O moves 0.21 Å relative to those neighbours.", "At a charge of −3 it or the atoms near it can rearrange, but the best such structure that was found misses being stable by 0.21 eV where it comes nearest: its 6 nearest O (at first 1.99 Å away) move by up to 0.3 Å outwards and 0.2 Å inwards, and two O have formed a bond of 1.52 Å.", "Where a closed shell's last filled and first empty orbitals lay close in energy and were at least partly localised, our DFT code relaxed it in r²SCAN both without spin and as a triplet. For the charge of +3, where they lay 0.10 eV apart, the triplet was then relaxed in VASP too, and there it lies 0.50 eV lower than the closed shell, and so takes its place. No state with opposed spins and no net moment was sought.", "At a charge of −3 or above, the vacancy's holes can bond the anions around it in many ways. So further starting structures brought those anions together, or moved one towards the empty site. The most promising new structures, if any, were also relaxed in r²SCAN, and count where it finds them clearly lower. A still lower one isn't ruled out. At a charge of −5 the correction for the cell's size is 3.5 eV. It takes the charge as a point, and hasn't been tested here at so high a charge, so what rests on that state is less sure than usual.", "The closed shell at a charge of +1 came out unstable beside a stable open one, from whose structure it wasn't started. So a lower form or spin of it may have been missed, and its energy and levels aren't settled. By this method a hole also traps itself in the perfect crystal, by 0.59 eV, so no more than the rest of its depth binds it to the defect.", "These numbers aren't settled, and are only for information. The charges that came out stable are +3, +2, −1, −4 and −5. With the Fermi level at the valence-band top, the formation energy came out at 5.75 eV at a charge of +1. Counted from the valence-band top, the runs put the level (+2/−1) at 1.77 eV.", "O₂ is taken as no richer than at 1000 K and 1 bar, and all else is at 0 K. With the Fermi level near enough to the conduction-band bottom its energy is below zero, so it would form until it had pushed the Fermi level back.", "The size correction reaches 3.5 eV, so the energy at a charge of −3 and −5 is less sure. Its structure at a charge of +1 isn't described here, and may differ by bonds that are broken or made. Each charge's spin was chosen at a k-point that splits degenerate levels, and in PBEsol unless another came close there or a triplet was run as above, so a higher one may be the true one. Only the nearest neighbours are listed, so longer bonds may be left out. In such a compound of Ta, HSE06's gap may be too wide as well as too narrow, and the levels' depths err with it. The edges' error also passes into the formation energies of charged states, and of those with a shallow or localised carrier.", "Separate calculations, on this crystal or similar ones, suggest that, at a charge of −2, −3, −4 or −5, the vacancy may have a lower structure than this search found, in which an atom of another element has left its own site for the empty one. So the values that this is estimated to change most aren't given, and others may be off by some tenths of an eV. The other values and notes are for the structures that were found, which may persist behind a barrier that wasn't calculated."]}, "run_times": {"this_property": ["Our DFT code, r²SCAN single point (20 atoms, 36 k-points): 16 s on 4 vCPUs (Intel Xeon).", "Our DFT code, HSE06 single point with band energies (20 atoms, 24 k-points, bands at 6 k-points): 62 s on 16 vCPUs (AMD EPYC).", "Our DFT code, r²SCAN single point with band energies (20 atoms, 64 k-points, bands at 4 k-points): 21 s on 4 vCPUs (Intel Xeon).", "Our DFT code, r²SCAN DFPT Γ-point phonons, permittivity and Born charges with their ground state (20 atoms, 36 k-points, further k-points of its own for the field's response): 56 s on 16 vCPUs (AMD EPYC).", "pydefect, finite-size charge corrections, 106 runs: 1 to 4 s each on 4 vCPUs, summing to 3.1 min.", "Our DFT code, r²SCAN relaxation of a supercell's atoms, to compare its spins, 2 runs (79 atoms, 1 k-point): 2.2 min (4 steps) and 16 min (spin-polarised, 11 steps) on 4 vCPUs (Intel Xeon).", "Its runs, timed or not, include those on the perfect crystal, and any on an element, but not those behind its hull of competing phases."]}}